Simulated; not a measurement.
{"kind": "the pinning of a ferroelectric domain wall by a point defect", "material": "BaTiO₃", "phase": "the tetragonal perovskite (P4mm), whose non-polar parent is cubic", "condition": "a bulk crystal with a and b held at SrTiO₃'s measured lattice constant (doi:10.1007/s002690000103) and c relaxed, as in an epitaxial film", "wall": "180° wall on (100)", "defect": "Mn in place of Ti paired with a vacancy of O, neutral", "site": "at (0.5, 0.5, 0.5) and (0.5, 0.5, 0) of the non-polar parent's cell", "method": "Plane-wave PAW DFT at 0 K, with no applied field and no zero-point energy, in our DFT code, whose builds are named with the runs below. The main method is r²SCAN+rVV10, on whose forces the structures were relaxed. The periodic cell has 180 sites and two walls, and is 35 Å long. Its vectors are held at the clean cell's, midway through a step. The defect repeats every 7.8 Å along the wall, one to 65 Å², and every energy is for that area. One wall was put at 4 places, 3.9 Å apart. At each, the defect began on its own site, wherever the switching had carried that, and its diffusion wasn't searched. Deep in a domain the defect lies 9.7 Å or more from either wall. Each time DFT relaxed it, the learned potential PET-MAD then relaxed 11 shaken copies, and DFT tried the lowest other forms that it found, and those from the wall's other places, if any. The ion had lost part of its moment in at least one of the relaxed structures, so each was also relaxed with the cell held in another spin state and then let go, and the lower was kept. A wall's stated distance leaves out any slide or lean of under a fifth of a step. At its lowest place, the host's moves and any empty site count from a clean cell whose wall lies only about there, which can shift them by 0.1 Å or more. A climbing elastic band joins each place to the next. It began on the clean wall's path, and on another too where PET-MAD found a lower one from other orders of the moving rows. The wall was held flat, so that all the rows of atoms in one plane reverse together, and PET-MAD proposed the band's steps. A wall that moves row by row meets lower barriers. The values in r²SCAN, PBEsol, LDA and HSE06 are single points on the main method's structures, which tend to agree better than separate relaxations would. In one test such points' barriers in the LDA and HSE06 changed by 15 mJ/m² with the cell's length, or about a fifth of a typical 180° wall's. Our DFT code's energies are on a shifted 3×3×1 k-mesh, where the relaxations and the images of the bands had 2×2×1, at a cutoff of 540 eV (510 in HSE06). Its search for lower electronic states was on for each of those points, and the defect's were spin-polarised.", "numerical_checks": "For 55 cases in AlN, GaN and ZnO, a cell of 1.5 or 2 times the area, with longer columns, changed 54 bindings by 0.012 eV on average (7% of their mean size, and 0.15 eV at most, though some under 0.04 eV rose by half or more), and one by 0.22 eV, or 46% (GaN's N vacancy with a charge of +3, which took another form in the wider cell). But the barrier through the defect, less the clean wall's, fell in 46 of the 47 that have one, on average by about 100% of its mean size, and in nine enough to change its sign. For three defects in PbTiO₃, at 2.25 times the area, those two changes were 27% and 87%. For six at HfO₂'s Pbca wall, at twice the area, they were 7% and 104%, and for a charged vacancy the second changed sign. At another of HfO₂'s (010) walls three bindings fell by 8 to 38%, most for a charged vacancy that had held the wall partway through a step. So barriers, and such bindings, hold only for the cell that is named. Other walls of fluorites, and the niobates, hadn't been compared so. In 16 cases VASP's bindings on the same structures differed by 4% on average. Three times as many shaken copies changed none of 15 defects in AlN, HfO₂ and PbTiO₃ by over 1 meV, but shakes can miss a lower form altogether. Only fluorites can have had such starts, and the method says if they did. ", "series": ["The 180° wall on (100), in BaTiO₃, a bulk crystal with a and b held at SrTiO₃'s measured lattice constant (doi:10.1007/s002690000103) and c relaxed, as in an epitaxial film, with a defect at (0.5, 0.5, 0.5) and (0.5, 0.5, 0) of the non-polar parent's cell, in a supercell of 180 sites, changing the defect"], "lab_check": "No measured barrier or binding energy was found, nor any directly measured wall energy, so those are unchecked. The check on walls' widths was missed. In the main method PbTiO₃'s 90° wall has a width 2ξ of 3.5 Å, against 10 to 15 Å imaged at room temperature (65 to 77% less), and its energy of 70 mJ/m² is 40% above an estimate from those images (both as quoted in arXiv:cond-mat/0109257). Its 180° wall on SrTiO₃'s lattice goes from −90% to +90% in 1.4 cells, against 2 to 3 (arXiv:2209.01912). BaTiO₃'s 90° wall couldn't be compared, since its unstrained tetragonal phase is unstable at 0 K. PbTiO₃'s c/a is 1.086 in the main method and 1.167 in plain r²SCAN, against 1.064 at room temperature (2 and 10% more; doi:10.1107/S2052520616005114). Fe paired with an oxygen vacancy pins walls more than Nb does, as the hardening of PZT suggests (PMC5458888).", "doubts": ["Some of these results are doubtful; see the notes after them."], "frame": "The wall lies in the xy plane, with the domain A above it and B below, and a step moves it upwards, so that B grows. From the non-polar parent, A's cations are shifted against its anions towards +x, and B's towards −x, and at a 90° wall both towards +z as well. A row is a line of atoms along x.", "meanings": "The binding energy is how far the lowest of the wall's places lies below the defect deep in the domain that it prefers. It's about zero or negative for a defect that repels the wall. The highest climb is the largest rise from any place to a later one as the wall passes, where steps beyond those calculated are taken to have the clean barrier.", "binding_energy_eV": {"r²SCAN+rVV10": 0.052, "r²SCAN": 0.053, "PBEsol": 0.047, "LDA": 0.04, "HSE06": 0.043}, "energy_deep_in_B_less_that_deep_in_A_eV": {"r²SCAN+rVV10": 0.0, "r²SCAN": 0.001, "PBEsol": -0.003, "LDA": -0.018, "HSE06": -0.022}, "clean_wall's_barrier_eV": {"r²SCAN+rVV10": 0.321, "r²SCAN": 0.337, "PBEsol": 0.335, "LDA": 0.378, "HSE06": 0.435}, "barrier_of_the_step_through_the_defect_upwards_and_downwards_eV": {"r²SCAN+rVV10": [0.138, 0.12], "r²SCAN": [0.146, 0.127], "PBEsol": [0.138, 0.131], "LDA": [0.149, 0.154], "HSE06": [0.188, 0.174]}, "highest_climb_to_pass_the_defect_upwards_and_downwards_eV": {"r²SCAN+rVV10": [0.374, 0.374], "r²SCAN": [0.391, 0.39], "PBEsol": [0.382, 0.385], "LDA": [0.418, 0.436], "HSE06": [0.477, 0.499]}, "agreement": "The methods agree on the sign of the defect's binding energy to the wall, and span 25% of the largest value. The methods agree on the sign of the barrier of the step through the defect, as the mean of its two directions, less the clean wall's, and span 24% of the largest value. The methods agree on the sign of the highest climb to pass the defect, in the harder direction, less the clean wall's barrier, and span 23% of the largest value.", "as_the_wall_passes": {"states": ["defect deep in A", "wall 5.8 Å below the pair's middle", "top of band 1", "wall 1.9 Å below the pair's middle", "top of band 2", "wall 1.9 Å above the pair's middle", "top of band 3", "wall 5.8 Å above the pair's middle", "defect deep in B"], "energies_eV": {"r²SCAN+rVV10": [0.0, 0.0, 0.253, -0.053, 0.086, -0.035, 0.26, -0.001, 0.0], "r²SCAN": [0.0, 0.0, 0.267, -0.053, 0.093, -0.035, 0.275, 0.0, 0.001], "PBEsol": [0.0, 0.001, 0.269, -0.05, 0.088, -0.043, 0.256, -0.001, -0.003], "LDA": [0.0, 0.001, 0.303, -0.053, 0.097, -0.058, 0.277, -0.017, -0.018], "HSE06": [0.0, -0.002, 0.342, -0.065, 0.123, -0.051, 0.337, -0.027, -0.022]}}, "in_r²SCAN+rVV10": {"clean_wall_energy_mJ_per_m2": 18, "single_domain": {"lattice_Å": {"a": 3.905, "c": 4.159}, "tensile_stress_GPa": {"a": -4.9, "c": 0.0}, "change_of_polarisation_as_the_wall_passes_by_Berry_phases_µC_per_cm2": 86.8}, "deep_in_A": {"Mn in place of Ti": {"distances_to_the_nearest_counter_ions_Å": [2.02, 2.03, 2.03, 2.06, 2.06, 4.31], "Bader_charge": 1.48, "moment_µB": 4.22}, "a vacancy of O": {"distances_of_the_nearest_counter_ions_from_the_empty_site_Å": [2.2, 2.3, 2.8, 2.8, 2.8, 2.8]}, "from_the_first_part_to_the_second_Å": [-2.3, 0.0, 0.0], "furthest_move_of_a_host_atom": "Ti, by 0.37 Å"}, "deep_in_B": {"Mn in place of Ti": {"distances_to_the_nearest_counter_ions_Å": [2.01, 2.01, 2.05, 2.06, 2.06, 4.38], "Bader_charge": 1.47, "moment_µB": 4.24}, "a vacancy of O": {"distances_of_the_nearest_counter_ions_from_the_empty_site_Å": [2.07, 2.43, 2.8, 2.8, 2.8, 2.8]}, "from_the_first_part_to_the_second_Å": [-2.07, 0.0, 0.0], "furthest_move_of_a_host_atom": "O, by 0.12 Å"}, "at_the_lowest_of_the_wall's_places": {"Mn in place of Ti": {"distances_to_the_nearest_counter_ions_Å": [2.03, 2.03, 2.04, 2.05, 2.05, 4.31], "Bader_charge": 1.48, "moment_µB": 4.23}, "a vacancy of O": {"distances_of_the_nearest_counter_ions_from_the_empty_site_Å": [2.2, 2.3, 2.8, 2.8, 2.8, 2.8]}, "from_the_first_part_to_the_second_Å": [-2.3, 0.0, 0.0], "furthest_move_of_a_host_atom": "Ti, by 0.37 Å"}}, "from_the_last_filled_level_to_the_first_empty_one_on_the_k-mesh_deep_in_A_deep_in_B_and_at_the_lowest_place_eV": {"r²SCAN+rVV10": [0.42, 0.19, 0.42], "HSE06": [1.72, 1.55, 1.74], "with_the_walls_and_no_defect": {"r²SCAN+rVV10": 2.52, "HSE06": 3.63}}, "structure_in_r²SCAN+rVV10": {"about": "The atoms within 3.9 Å of the first-named part of the defect at the lowest of the wall's places, in Å from it.", "atoms": ["Mn 0.000 0.000 0.000", "O -0.237 2.013 -0.008", "O -0.237 -2.013 -0.008", "O 2.039 0.000 -0.007", "O -0.110 0.000 -2.050", "O -0.218 0.000 2.042", "Ba 1.926 -1.975 -1.986", "Ba 1.926 1.975 -1.986", "Ba 1.994 1.977 1.971", "Ba 1.994 -1.977 1.971", "Ba -2.123 -1.972 1.979", "Ba -2.123 1.972 1.979", "Ba -2.178 -1.978 -1.975", "Ba -2.178 1.978 -1.975", "Ti 3.820 0.000 -0.009", "Ti 0.034 0.000 3.887"]}, "notes_on_the_results": {"doubts": ["In r²SCAN+rVV10 the filled and empty levels of one structure lie only 0.07 eV apart, so its charges may not be where they are named.", "In r²SCAN the filled and empty levels of one structure lie only 0.07 eV apart, so its charges may not be where they are named.", "In PBEsol the filled and empty levels of one structure lie only 0.00 eV apart, so its charges may not be where they are named.", "In PBEsol the cell's moment differs by 0.3 µB between the structures.", "In LDA the filled and empty levels of one structure lie only 0.00 eV apart, so its charges may not be where they are named.", "In LDA the cell's moment differs by 0.4 µB between the structures.", "Deep in A the defect shifted 1 of the rows beside it by over a third of a reversal."]}, "run_times": ["r²SCAN+rVV10 relaxation of the unit cell in our DFT code, with starts or steps proposed by the learned potential PET-MAD, and its Berry phases, 2 runs (5 atoms): 30 to 33 s each on 8 vCPUs (AMD EPYC).", "r²SCAN+rVV10 relaxations and elastic bands of a clean wall in our DFT code, with starts or steps proposed by the learned potential PET-MAD (45 atoms): 736 s on 8 vCPUs (AMD EPYC).", "r²SCAN+rVV10 single points in our DFT code, with a search for lower electronic states (45 atoms): 212 s on 8 vCPUs (AMD EPYC).", "r²SCAN+rVV10 relaxations and elastic bands of the clean wall in the defect's cell, in our DFT code, with starts or steps proposed by the learned potential PET-MAD (180 atoms): 1,840 s on 32 vCPUs (AMD EPYC).", "r²SCAN+rVV10 relaxations of the defect with the wall at one place, in our DFT code, with starts or steps proposed by the learned potential PET-MAD, 6 runs (179 atoms): 416 to 661 s each on 32 vCPUs (AMD EPYC, Intel Xeon).", "r²SCAN+rVV10 relaxations of the defect in our DFT code, held in another spin state and then let go, 6 runs (179 atoms): 282 to 933 s each on 32 vCPUs (Intel Xeon).", "r²SCAN+rVV10 relaxations in our DFT code, where the defect's forms at the wall's places differed, from each other's: 5 s on 32 vCPUs (Intel Xeon).", "r²SCAN+rVV10 elastic bands of one step of the wall, in our DFT code, with starts or steps proposed by the learned potential PET-MAD, 3 runs (179 atoms): 728 to 1,566 s each on 32 vCPUs (Intel Xeon).", "r²SCAN+rVV10 single points in our DFT code, with a search for lower electronic states, 2 runs (179 to 180 atoms): 961 to 3,937 s each on 32 vCPUs (AMD EPYC, Intel Xeon).", "r²SCAN single points in our DFT code, with a search for lower electronic states, 2 runs (179 to 180 atoms): 653 to 1,766 s each on 32 vCPUs (AMD EPYC).", "PBEsol single points in our DFT code, with a search for lower electronic states, 2 runs (179 to 180 atoms): 346 to 2,053 s each on 32 vCPUs (AMD EPYC).", "LDA single points in our DFT code, with a search for lower electronic states, 2 runs (179 to 180 atoms): 200 to 2,197 s each on 32 vCPUs (AMD EPYC).", "HSE06 single points in our DFT code, with a search for lower electronic states, 2 runs (179 to 180 atoms): 204 to 1,015 s each on one H100."]}